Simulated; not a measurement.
{"formula": "HfTiZnC", "space_group": "R3m", "property": "relaxed structure and formation energy", "method": {"name": "r²SCAN", "program": "dft", "known_error": "On alloys and other crystals with few anions or none in our tests, it missed measured formation enthalpies by 0.05 eV per atom and volumes by 1.5% on average. Its competing phases and elements may have used any of our builds. Put on one zero, their energies agreed within 0.13 meV per atom in nine of ten, but about one magnetic run in fifty ended in another state."}, "notes": ["A learned potential took the relaxation's first steps, and DFT finished it. No distortion of lower symmetry was looked for, except any that an order of spins or orbitals brings, so the crystal may be unstable against one.", "The values with spin–orbit coupling rest on a further run, with no atom moved. All the others leave it out.", "The hull is built from a list of measured and predicted phases of these elements, in the same method. Most of those were relaxed by a learned potential and then loosely by DFT, which in a few left the potential's cell as it was.", "In our tests the cohesive energies of 22 transition metals missed by 0.4 eV per atom on average, and a compound carries its elements' errors in proportion.", "The states at the Fermi level are averaged over about 0.1 eV.", "Our list of phases has no other structure of this formula, so none was compared."], "structure": {"cell": {"a": 3.162, "c": 20.549}, "sites": [["Hf", "3a", 0, 0, 0], ["Ti", "3a", 0, 0, 0.4509], ["Zn", "3a", 0, 0, 0.2227], ["C", "3a", 0, 0, 0.7307]], "relaxed_in": "r²SCAN", "before_relaxation": {"source": "a calculated one from the Alexandria database", "space_group": "R3m", "cell": {"a": 3.176, "c": 20.758}, "sites": [["Hf", "3a", 0, 0, 0], ["Ti", "3a", 0, 0, 0.4494], ["Zn", "3a", 0, 0, 0.2216], ["C", "3a", 0, 0, 0.7296]]}}, "values": {"formation_energy_eV_per_atom": -0.616, "energy_above_hull_meV_per_atom": 78, "cohesive_energy_eV_per_atom": 5.65, "band_gap_eV": 0.0, "states_at_fermi_level_per_eV_per_atom": 0.5, "unenhanced_sommerfeld_coefficient_mJ_per_K2_per_mol_of_atoms": 1.19, "density_g_per_cm3": 8.51, "volume_Å3_per_atom": 14.82, "magnetic_order": "none", "formation_energy_with_spin_orbit_eV_per_atom": -0.617, "band_gap_with_spin_orbit_eV": 0.0, "states_at_fermi_level_with_spin_orbit_per_eV_per_atom": 0.51, "dimensions_of_bonding": 3, "is_polar": true, "nearest_neighbours_Å": {"Ti–C": 2.13, "Hf–C": 2.25, "Ti–Zn": 2.83}, "neighbours": {"Hf": "3 C at 2.25 Å, 3 Zn at 2.92 Å, 3 Ti at 3.03 Å and 6 Hf at 3.16 Å", "Ti": "3 C at 2.13 Å, 3 Zn at 2.83 Å, 3 Hf at 3.03 Å and 6 Ti at 3.16 Å", "Zn": "3 Ti at 2.83 Å, 3 Hf at 2.92 Å and 6 Zn at 3.16 Å [cuboctahedron]", "C": "3 Ti at 2.13 Å and 3 Hf at 2.25 Å [CTi₃Hf₃ octahedron, angles 87 to 96°]"}, "lowest_mixture_of_other_formulas": [{"formula": "Hf6C5", "space_group": "C2/m", "share_of_atoms": 0.458, "formation_energy_eV_per_atom": -1.04, "structure_is_from": "Alexandria"}, {"formula": "Ti3Zn3C", "space_group": "Fd-3m", "share_of_atoms": 0.292, "formation_energy_eV_per_atom": -0.521, "structure_is_from": "the Materials Project"}, {"formula": "TiZn", "space_group": "P4/mmm", "share_of_atoms": 0.25, "formation_energy_eV_per_atom": -0.263, "structure_is_by_analogy": true}], "energy_above_that_mixture_meV_per_atom": 78}, "notes_on_the_results": {"notes": ["Through its 3 C, Hf shares edges with 3 Ti, and corners with 6 Hf (Hf–C–Hf 89°) and 3 Ti. Through its 3 C, Ti shares edges with 3 Hf, and corners with 3 Hf and 6 Ti (Ti–C–Ti 96°). That count leaves out Zn.", "The formation energy is relative to hcp Hf, ω-Ti (lower in r²SCAN than its usual form), hcp Zn and graphite.", "No lower state came from starting with parallel or opposed spins."]}, "run_times": {"relaxation_and_ground_state": ["The learned potential PET-MAD, first guess at the structure, which DFT may not use (4 atoms): 8 s on 4 vCPUs (AMD EPYC).", "r²SCAN single point, 8 runs: from 7 s (4 atoms, 722 k-points, light settings) to 17 s (8 atoms, 361 k-points, spin-polarised, light settings) on 4 vCPUs (AMD EPYC), summing to 83 s.", "r²SCAN single point, 2 runs (8 atoms, 392 k-points, spin-polarised, light settings): 13 to 14 s each on 16 vCPUs (AMD EPYC).", "r²SCAN relaxation (4 atoms, 722 k-points, 6 steps): 21 s on 4 vCPUs (AMD EPYC).", "r²SCAN relaxation (4 atoms, 4,624 k-points, 6 steps): 18 s on 16 vCPUs (AMD EPYC).", "r²SCAN single point with band energies (4 atoms, 800 k-points, bands at 391 k-points): 18 s on 4 vCPUs (AMD EPYC).", "r²SCAN single point with density of states (4 atoms, 2,700 k-points): 29 s on 4 vCPUs (AMD EPYC).", "r²SCAN+SOC single point with density of states (4 atoms, 2,700 k-points): 21 s on 16 vCPUs (AMD EPYC).", "Together these used 28 vCPU-minutes."]}}